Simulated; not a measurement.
{"formula": "U2Cm3O10", "space_group": "Cm", "property": "relaxed structure and formation energy", "method": {"name": "r²SCAN+U (U = 1 eV on uranium)", "program": "dft", "known_error": "On oxides and halides of Ce and uranium in our tests, it missed measured formation enthalpies by 0.04 eV per atom on average."}, "notes": ["DFT took every step of the relaxation. No distortion of lower symmetry was looked for, except any that an order of spins or orbitals brings, so the crystal may be unstable against one.", "The values with spin–orbit coupling rest on a further run, with no atom moved and the spins started along c. All the others leave it out.", "The hull is built from a list of measured and predicted phases of these elements, in the same method. Most of those were relaxed by a learned potential and then loosely by DFT, which in a few left the potential's cell as it was.", "The energies of the metals with a U, and of O₂, F₂ and Cl₂, each have a shift that is fitted to measured formation enthalpies.", "The density takes Cm's mass number as 247.", "A label such as U1 counts that element's sites, in the structure's order.", "Nearly all the compounds of Cm from which the hull is built are copies of like elements' compounds, so a missing competing phase is likelier than usual.", "The moments on uranium are the spins alone, without the orbital moment, which opposes the spin and is usually as large or larger. The real moments on uranium, and their order, may be quite different, or they may vanish.", "Its two gaps alone don't show whether spin–orbit coupling has inverted the bands.", "The formation energy isn't corrected for spin–orbit coupling.", "In our tests on UO₂, CeO₂ and CeF₃, the gap in r²SCAN+U was about 1 to 3 eV too narrow (against the measured gaps in Chen and Kaltsoyannis, J. Phys. Chem. C 126, 11426, 2022; Lukens et al., Chemical Science, 2023; and Itoh et al., Journal of Luminescence, 2009).", "With spin–orbit coupling a gap in r²SCAN+U is usually too narrow, unless the bands are inverted, so it needn't be nearer the real one than the gap without.", "r²SCAN+U can choose the wrong magnetic order, or give one to a crystal that really has none.", "With a U, an order of the f orbitals can distort a crystal far more than it really does."], "caution": "Some of these results are doubtful; see the notes after them.", "values": {"formation_energy_eV_per_atom": -3.58, "energy_above_hull_meV_per_atom": 14, "band_gap_eV": 0.84, "gap_is_direct": false, "least_direct_gap_eV": 1.05, "density_g_per_cm3": 11.35, "volume_Å3_per_atom": 13.43, "magnetic_order": "ferrimagnetic", "kind_of_order_is_decided_in_this_method": false, "band_gap_with_spin_orbit_eV": 0.49, "dimensions_of_bonding": 3, "is_polar": true, "nearest_neighbours_Å": {"U–O": 2.15, "Cm–O": 2.37}, "neighbours": {"U1": "8 O at 2.15 to 2.41 Å [UO₈ cube]", "U2": "8 O at 2.16 to 2.46 Å [UO₈ cube]", "Cm1, Cm2 and Cm3": "8 O at 2.37 to 2.46 Å [CmO₈ cube]", "O1": "2 U at 2.17 and 2.46 Å and 2 Cm at 2.42 Å", "O2 and O3": "2 U at 2.21 to 2.41 Å and 2 Cm at 2.37 to 2.43 Å", "O4 and O5": "1 U at 2.15 to 2.16 Å and 3 Cm at 2.41 to 2.46 Å"}, "shortest_distances_of_other_pairs_Å": {"Cm–Cm": 3.72, "U–Cm": 3.74, "U–U": 3.87}, "lowest_mixture_of_other_formulas": [{"formula": "UCm2O6", "space_group": "Immm", "share_of_atoms": 0.6, "formation_energy_eV_per_atom": -3.55, "structure_is_by_analogy": true}, {"formula": "UCmO4", "space_group": "R-3m", "share_of_atoms": 0.4, "formation_energy_eV_per_atom": -3.656, "structure_is_by_analogy": true}], "energy_above_that_mixture_meV_per_atom": 13}, "structure": {"cell": {"a": 11.938, "b": 5.44, "c": 8.465, "beta": 132.88}, "sites": [["U", "2a", 0, 0, 0], ["U", "2a", 0.3921, 0, 0.5904], ["Cm", "2a", 0.1946, 0, 0.7926], ["Cm", "2a", 0.5935, 0, 0.3911], ["Cm", "2a", 0.7958, 0, 0.1983], ["O", "4b", 0.0894, 0.2433, 0.9055], ["O", "4b", 0.1884, 0.2271, 0.2864], ["O", "4b", 0.3048, 0.2524, 0.6902], ["O", "4b", 0.4007, 0.2637, 0.0797], ["O", "4b", 0.488, 0.2409, 0.5047]], "relaxed_in": "r²SCAN+U (U = 1 eV on uranium)", "before_relaxation": {"source": "a guess, made by putting other elements into another crystal's structure, with its cell estimated from like compounds, by learned potentials and a fit to DFT's volumes", "space_group": "C2/m", "cell": {"a": 11.896, "b": 5.432, "c": 8.423, "beta": 132.84}, "sites": [["U", "4i", 0.1934, 0, 0.7924], ["Cm", "2a", 0, 0, 0], ["Cm", "4i", 0.3991, 0, 0.5972], ["O", "4h", 0, 0.2251, 0.5], ["O", "8j", 0.108, 0.246, 0.8908], ["O", "8j", 0.2079, 0.2629, 0.287]]}}, "notes_on_the_results": {"notes": ["The crystal's relaxation began in space group C2/m with 15 atoms in the primitive cell, and didn't keep that symmetry.", "Through its 8 O, each U shares edges with 3 U and 9 Cm. Through its 8 O, each Cm shares edges with 6 U and 6 Cm.", "The formation energy is relative to uranium's fitted energy, antiferromagnetic distorted double hcp Cm and O₂'s fitted energy.", "The crystal lies 14 meV per atom above another structure of this formula, one built by analogy with a form of La₃U₂O₁₀, in space group P1. That structure has a formation energy of −3.594 eV per atom and 13.5 Å³ per atom, and is listed with 30 atoms in its primitive cell. On its own mesh of k-points, that structure's gap is 0.8 eV in r²SCAN+U (a full calculation may find another magnetic order, and a gap that differs by about 1 eV).", "Uranium and curium have no stable isotopes, so this crystal is radioactive.", "The magnetic order is undecided, since the lowest states are too close to rank with confidence.", "Occupations of the f shells' natural orbitals, out of 1 for each spin, with U = 1 eV on uranium: U1, majority 0.29, 0.24, 0.21, 0.18, 0.11 × 2, 0.10 and minority 0.30, 0.27, 0.20, 0.17, 0.12 × 2, 0.08; U2, majority 0.97, 0.27, 0.22, 0.10 × 2, 0.08 × 2 and minority 0.21, 0.16, 0.10, 0.09, 0.08 × 2, 0.04. These 5f orbitals are found without spin–orbit coupling, which would mix them, so the real states are combinations of them.", "The electrons with a U may settle in several states, and this is the lowest that a search found in this cell. The orbitals with a U have less symmetry than the starting structure, and the atoms were free to follow.", "The band gap runs from the top of the valence bands at the zone-boundary point k = (1, 0, −0.5) in the majority spin to the bottom of the conduction bands at the zone-boundary point k = (1, 0, 0) in the other. The least direct gap within one spin lies at the zone-boundary point k = (1, 0, −0.5). Here k is in the reciprocal axes of the conventional cell."]}, "run_times": {"relaxation_and_ground_state": ["r²SCAN+U single point, 6 runs (15 atoms, spin-polarised): from 61 s to 2.6 min (both of those: 45 k-points) on 4 vCPUs (Intel Xeon), summing to 9.8 min.", "r²SCAN+U single point, 95 runs (spin-polarised): from 27 s (15 atoms, 96 k-points, light settings) to 5.6 min (30 atoms, 72 k-points, light settings) on 16 vCPUs, summing to 2.7 h.", "r²SCAN+U search for the lowest filling of the orbitals, 3 runs (15 atoms, 18 k-points, spin-polarised, light settings): 72 s to 5.3 min each on 4 vCPUs (Intel Xeon), summing to 9.9 min.", "r²SCAN+U relaxation, 4 runs (15 atoms, spin-polarised): from 2.2 min (96 k-points, 5 steps) to 6.8 min (96 k-points, 8 steps) on 16 vCPUs (Intel Xeon), summing to 15 min.", "r²SCAN+U single point with band energies, 4 runs (15 atoms, spin-polarised): from 56 s (60 k-points, bands at 16 k-points) to 4.0 min (200 k-points, bands at 184 k-points) on 16 vCPUs (Intel Xeon), summing to 9.1 min.", "r²SCAN+U+SOC single point with band energies, 2 runs (15 atoms, 60 k-points): 4.5 min (bands at 16 k-points) and 18 min (with a search for the band edges over many further k-points) on 16 vCPUs (Intel Xeon).", "Together these used 58 vCPU-hours."]}}